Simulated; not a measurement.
{"formula": "Fe6Ge2Si", "space_group": "P-62m", "property": "magnetic ground state among collinear orders", "method": {"name": "r²SCAN", "program": "dft", "known_error": "On metals of V to Ni other than oxides and halides in our tests, it told rightly whether a magnet has a net moment or is an antiferromagnet in 82 of 96, made strong magnets' net moments 14% too large on average, and gave moments to 13 of 22 that have no magnetic order. Its competing phases and elements may have used any of our builds. Put on one zero, their energies agreed within 0.13 meV per atom in nine of ten, but about one magnetic run in fifty ended in another state."}, "notes": ["The moments are spins alone, and a site's is that within a sphere whose radius is about 0.4 of its atom's shortest bond.", "A label such as Fe1 counts that element's sites, in the structure's order.", "Moments that are too large can reverse the polarisation's sign, as they do in iron.", "r²SCAN puts the magnetic metals Cr, Fe and Co too low in energy beside many of their compounds, so one that has been made can seem unstable, most of all where that element is among its competing phases.", "In our tests r²SCAN made most magnetic metals' net moments too large, a few by over half. A weak moment can be several times too large, and even a large one may not be real."], "caution": "Some of these results are doubtful; see the notes after them.", "structure": {"cell": {"a": 6.446, "c": 3.04}, "sites": [["Fe", "3f", 0.262, 0, 0], ["Fe", "3g", 0.6151, 0, 0.5], ["Ge", "2c", "1/3", "2/3", 0], ["Si", "1b", 0, 0, 0.5]], "relaxed_in": "r²SCAN", "starting_structure": "a calculated one from the Open Quantum Materials Database"}, "values": {"magnetic_order": "ferromagnetic", "kind_of_order_is_decided_in_this_method": true, "net_moment_μB_per_formula_unit": 13.16, "magnetisation_T": 1.4, "site_moments_μB": {"Fe1": 2.04, "Fe2": 2.64, "Ge": -0.1, "Si": -0.11}, "spin_polarisation_at_fermi_level_percent": -52, "list_of_orders": [{"order": "parallel spins", "energy_meV_per_magnetic_atom": 0}, {"order": "spins opposed in none of the Fe1–Fe2 pairs at 2.67 Å and 2/3 at 2.74 Å", "energy_meV_per_magnetic_atom": 106}, {"order": "spins opposed in 1/3 of the Fe1–Fe2 pairs at 2.67 Å and 1/3 at 2.74 Å", "energy_meV_per_magnetic_atom": 115}, {"order": "spins opposed in 2/3 of the Fe1–Fe2 pairs at 2.67 Å and none at 2.74 Å", "energy_meV_per_magnetic_atom": 221}, {"order": "spins opposed in all of the Fe1–Fe2 pairs at 2.67 Å and 1/3 at 2.74 Å", "energy_meV_per_magnetic_atom": 308}]}, "ground_state": {"method": "r²SCAN", "program": "dft", "energy_above_hull_meV_per_atom": 53}, "notes_on_the_results": {"notes": ["By their coarse meshes of k-points, the list's energies can be several meV off.", "The polarisation is averaged over about 0.1 eV, and is negative since it favours the minority spin.", "This is the lowest state found from 15 collinear starts. The list's distances and energies, per Fe, are from rougher runs with fewer k-points, on the structure relaxed from parallel spins. With the two compared states relaxed and with the full k-points, the best other state (spins opposed in 1/3 of the pairs at 2.67 Å and 1/3 at 2.74 Å) lies 50 meV per Fe higher. The list leaves out further states, from +235 up.", "The best other state, which lay at +115 meV per Fe in the rougher runs, has relaxed into a structure that differs from the ground state's by a strain of up to 1.4% and shifts of up to 0.20 Å. A start with parallel spins that is relaxed from there reaches no clearly lower form."]}}